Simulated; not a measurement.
{"material": "amorphous Mg₀.₈Al₀.₂O₀.₆₇N₀.₂₉ on GaN", "family": "amorphous insulators on GaN and silicon carbide", "design": {"channel": "GaN", "host": "Mg", "guest": "Al", "share": 0.2, "nitrogen": 0.3}, "what": "one cell of amorphous Mg₀.₈Al₀.₂O₀.₆₇N₀.₂₉", "formula": "Al14Mg56N20O47", "method": "Quenched from the melt with the learned potential PET-MAD, which also gave the vibrations, and relaxed with its cell in r²SCAN (our DFT code). The gap with vibrations is from one snapshot, so its difference from the gap at rest is noisy. A gap is at Γ. It passes over one filled level for every 20 anions, and up to as many empty ones that are spread over fewer than ten atoms. The optical permittivity is from r²SCAN in VASP.", "check_against_measurements": {"summary": "Barriers for holes were compared with 18 photoemission values from three groups, mostly of simple oxides on GaN. A change of insulator within one group's values was 0.63 eV off, against 1.03 eV for predicting no change, but among the metal oxides alone it was hardly better than predicting no change. Barriers for electrons failed the same check (1.6 eV off, no better than no change), and oxynitrides, the interface's own dipole and the other properties are unchecked.", "properties": {"barrier for holes": {"bar": "missed, with an error in a change of 0.63 eV, where 0.5 was allowed and predicting no change gives 1.03", "least_change_taken_as_resolved": "0.65 eV"}}, "failed": {"barrier for electrons": "an error in a change of 1.63 eV, against a bar of 0.50 and 1.60 for predicting no change"}}, "known_limit": "Against 12 measured cases on GaN and SiC, ten of this method's conduction edges were within about 0.8 eV, as often high as low. MgO's was about 3 eV too low, and that of an oxide of Al and Ti 1.5 eV too high. So a change in the barrier for electrons between insulators was no better than predicting none.", "caveats": ["By our own rule, a cell is partly crystallised if its cations' strongest Bragg peak is over half a perfect crystal's. Glassy ones have 0.15 to 0.4 of it, and some lie between.", "The hybrid's gaps of these glasses can miss those of real films by about 2 eV either way. Silica's is 9.9 eV against a measured 8.9 (Afanas'ev and Stesmans, 2000), and MgO's barriers on GaN are 2.3 eV for holes and 0.1 for electrons, against a measured 1.2 and 2.8 (Supardan and colleagues, 2019)."], "quench_ps": 13.8, "partly_crystallised": false, "density_g_cm3": 2.762, "optical_permittivity_zz": 3.391, "gap_ev": {"r2scan": 2.124, "hse06": 2.848, "dielectric_dependent_pbe0": 3.914, "dielectric_dependent_pbe0_with_vibrations": 3.804}, "cations": {"Al": {"anions_around": 4.071, "median_bond_angstrom": 1.814}, "Mg": {"anions_around": 4.286, "median_bond_angstrom": 2.054}}, "largest_force_left_ev_angstrom": 0.051, "structure_from_learned_potential": {"lattice_angstrom": [[11.849, 0.0, 0.0], [0.0, 11.849, 0.0], [0.0, 0.0, 11.849]], "sites_fractional": [["Al", 0.1517, 0.2773, 0.2076], ["Mg", 0.3224, 0.2943, 0.4494], ["N", 0.3446, 0.6334, 0.2061], ["Mg", 0.2651, 0.9577, 0.9589], ["N", 0.1342, 0.5933, 0.3998], ["O", 0.6008, 0.9283, 0.4767], ["O", 0.6782, 0.6296, 0.8468], ["O", 0.5726, 0.7599, 0.3328], ["Al", 0.9165, 0.8506, 0.9922], ["Mg", 0.3658, 0.4539, 0.6182], ["O", 0.1587, 0.3077, 0.5033], ["O", 0.7837, 0.1434, 0.1177], ["Mg", 0.2869, 0.7441, 0.8144], ["N", 0.9804, 0.5591, 0.6541], ["Mg", 0.7336, 0.6868, 0.9952], ["O", 0.3, 0.3398, 0.9987], ["N", 0.1637, 0.8867, 0.5674], ["Al", 0.2665, 0.9665, 0.6581], ["Mg", 0.7922, 0.3424, 0.3777], ["O", 0.8579, 0.7679, 0.6942], ["N", 0.8219, 0.9317, 0.901], ["O", 0.3645, 0.7063, 0.4665], ["Mg", 0.1674, 0.4282, 0.0371], ["Al", 0.1971, 0.2552, 0.6365], ["Mg", 0.6591, 0.9637, 0.8732], ["Al", 0.0718, 0.0133, 0.5852], ["Mg", 0.2379, 0.8739, 0.4186], ["Al", 0.8498, 0.0801, 0.4704], ["N", 0.9354, 0.3897, 0.4648], ["Mg", 0.4025, 0.7487, 0.3085], ["Mg", 0.9694, 0.5637, 0.0265], ["O", 0.4284, 0.5634, 0.9885], ["Mg", 0.8292, 0.9766, 0.1771], ["O", 0.9741, 0.7097, 0.95], ["Mg", 0.3221, 0.1721, 0.057], ["O", 0.4946, 0.4904, 0.7065], ["Mg", 0.4453, 0.0422, 0.4725], ["Mg", 0.5588, 0.3667, 0.7867], ["O", 0.944, 0.5563, 0.1988], ["Al", 0.5482, 0.9115, 0.3329], ["Mg", 0.4624, 0.24, 0.2352], ["O", 0.2327, 0.5557, 0.6136], ["Mg", 0.6978, 0.6406, 0.3833], ["Al", 0.8014, 0.5028, 0.1691], ["Mg", 0.4553, 0.9061, 0.7739], ["Mg", 0.7132, 0.215, 0.723], ["Mg", 0.5137, 0.594, 0.8385], ["N", 0.6697, 0.6597, 0.5584], ["O", 0.8226, 0.3581, 0.2], ["N", 0.6761, 0.5559, 0.2385], ["Mg", 0.9625, 0.674, 0.7834], ["Mg", 0.9262, 0.2259, 0.1652], ["Mg", 0.8706, 0.4223, 0.6262], ["N", 0.9959, 0.1131, 0.4979], ["O", 0.4448, 0.1939, 0.4063], ["O", 0.4505, 0.7392, 0.8076], ["N", 0.2779, 0.9128, 0.7966], ["Mg", 0.5273, 0.7423, 0.5078], ["O", 0.9628, 0.1578, 0.9026], ["N", 0.3948, 0.9268, 0.353], ["Mg", 0.2983, 0.0333, 0.2554], ["Al", 0.1182, 0.7474, 0.0192], ["Mg", 0.0698, 0.4896, 0.5229], ["O", 0.5103, 0.9407, 0.936], ["Mg", 0.0255, 0.0675, 0.3235], ["O", 0.7597, 0.1824, 0.4183], ["N", 0.6292, 0.9691, 0.2189], ["Mg", 0.8196, 0.0996, 0.9546], ["Mg", 0.4701, 0.7861, 0.9698], ["Mg", 0.8587, 0.6658, 0.5613], ["Mg", 0.7331, 0.4672, 0.884], ["Mg", 0.5874, 0.4277, 0.3087], ["O", 0.6237, 0.9023, 0.7187], ["Mg", 0.285, 0.2623, 0.857], ["Mg", 0.6916, 0.7356, 0.7171], ["N", 0.4985, 0.1842, 0.0731], ["O", 0.4061, 0.0082, 0.6277], ["O", 0.2878, 0.7638, 0.9879], ["Al", 0.5588, 0.2112, 0.9361], ["O", 0.5854, 0.7259, 0.066], ["O", 0.344, 0.2862, 0.6207], ["N", 0.8341, 0.8089, 0.1221], ["O", 0.0819, 0.755, 0.1719], ["O", 0.2105, 0.1222, 0.9272], ["N", 0.6094, 0.3622, 0.9543], ["N", 0.0359, 0.2447, 0.2981], ["O", 0.4621, 0.4137, 0.1999], ["Mg", 0.6051, 0.24, 0.4659], ["N", 0.0815, 0.9016, 0.9877], ["Mg", 0.0892, 0.1256, 0.7943], ["Mg", 0.6368, 0.4931, 0.6032], ["Mg", 0.8632, 0.9261, 0.7321], ["Mg", 0.9254, 0.7203, 0.2446], ["O", 0.8539, 0.9897, 0.3485], ["O", 0.9879, 0.0475, 0.1574], ["Mg", 0.5056, 0.0138, 0.0905], ["O", 0.0147, 0.9908, 0.7231], ["O", 0.1272, 0.7179, 0.7772], ["O", 0.2831, 0.206, 0.2243], ["O", 0.8063, 0.5333, 0.0206], ["Al", 0.6452, 0.998, 0.6045], ["Mg", 0.7775, 0.8702, 0.4398], ["O", 0.1892, 0.1032, 0.645], ["Al", 0.3144, 0.6322, 0.0574], ["O", 0.3539, 0.4592, 0.4376], ["N", 0.1373, 0.3038, 0.7668], ["O", 0.3317, 0.0043, 0.1001], ["O", 0.1755, 0.4278, 0.2126], ["Al", 0.0235, 0.2612, 0.4494], ["O", 0.4545, 0.233, 0.8238], ["N", 0.6052, 0.1445, 0.6113], ["O", 0.6759, 0.1349, 0.8708], ["Al", 0.2727, 0.5872, 0.4662], ["Mg", 0.3295, 0.4738, 0.2675], ["Mg", 0.1303, 0.7052, 0.6102], ["O", 0.0773, 0.2692, 0.0731], ["Mg", 0.1058, 0.881, 0.81], ["O", 0.648, 0.4036, 0.4604], ["O", 0.1664, 0.5979, 0.0457], ["Mg", 0.0985, 0.4791, 0.7624], ["O", 0.1561, 0.9674, 0.3076], ["Mg", 0.0278, 0.3038, 0.9109], ["Mg", 0.1618, 0.6247, 0.2326], ["Mg", 0.5275, 0.5903, 0.1463], ["Mg", 0.4525, 0.3925, 0.0322], ["Mg", 0.0919, 0.916, 0.1662], ["Mg", 0.6707, 0.8017, 0.1813], ["O", 0.6223, 0.2677, 0.2732], ["Mg", 0.6962, 0.1213, 0.269], ["Mg", 0.6783, 0.287, 0.1129], ["O", 0.0413, 0.4626, 0.9204], ["N", 0.7302, 0.3852, 0.721], ["O", 0.8447, 0.7266, 0.3979], ["Mg", 0.0671, 0.0908, 0.0166], ["Mg", 0.0164, 0.4464, 0.3052], ["O", 0.7962, 0.9849, 0.577], ["Mg", 0.4506, 0.165, 0.6753]]}, "structure_after_r2scan": {"lattice_angstrom": [[11.689, -0.004, -0.04], [-0.004, 11.938, 0.17], [-0.04, 0.17, 11.939]], "sites_fractional": [["Al", 0.1519, 0.2761, 0.2054], ["Mg", 0.3275, 0.2954, 0.4533], ["N", 0.3481, 0.6334, 0.2062], ["Mg", 0.2642, 0.9601, 0.9582], ["N", 0.1349, 0.5807, 0.3909], ["O", 0.5989, 0.9293, 0.4762], ["O", 0.6779, 0.6293, 0.8492], ["O", 0.5719, 0.7611, 0.3345], ["Al", 0.9162, 0.8534, 0.9936], ["Mg", 0.3644, 0.4514, 0.6203], ["O", 0.1636, 0.3002, 0.499], ["O", 0.7829, 0.1459, 0.1169], ["Mg", 0.2864, 0.7464, 0.8197], ["N", 0.9781, 0.5618, 0.6521], ["Mg", 0.7349, 0.6867, 0.9953], ["O", 0.3013, 0.3405, 0.9913], ["N", 0.1624, 0.8874, 0.5706], ["Al", 0.2659, 0.967, 0.6599], ["Mg", 0.7936, 0.3401, 0.376], ["O", 0.8564, 0.7661, 0.6992], ["N", 0.8212, 0.935, 0.9017], ["O", 0.3582, 0.7065, 0.4648], ["Mg", 0.17, 0.4276, 0.0347], ["Al", 0.1986, 0.2531, 0.6346], ["Mg", 0.658, 0.9679, 0.8714], ["Al", 0.0697, 0.0135, 0.5875], ["Mg", 0.236, 0.8739, 0.4215], ["Al", 0.85, 0.0775, 0.4689], ["N", 0.9363, 0.387, 0.4661], ["Mg", 0.3988, 0.7505, 0.3067], ["Mg", 0.9747, 0.5638, 0.0261], ["O", 0.4261, 0.5641, 0.99], ["Mg", 0.8286, 0.9782, 0.1779], ["O", 0.9736, 0.7131, 0.9518], ["Mg", 0.3222, 0.1721, 0.055], ["O", 0.4924, 0.4917, 0.7097], ["Mg", 0.4435, 0.0388, 0.4715], ["Mg", 0.5606, 0.3674, 0.7885], ["O", 0.9474, 0.5565, 0.199], ["Al", 0.5477, 0.9118, 0.3325], ["Mg", 0.4599, 0.2394, 0.2346], ["O", 0.2286, 0.5531, 0.6128], ["Mg", 0.6976, 0.6406, 0.384], ["Al", 0.8029, 0.5038, 0.1699], ["Mg", 0.4554, 0.9059, 0.7737], ["Mg", 0.7161, 0.2151, 0.7247], ["Mg", 0.5122, 0.5926, 0.8408], ["N", 0.6673, 0.6588, 0.5589], ["O", 0.8221, 0.3592, 0.1979], ["N", 0.6777, 0.5557, 0.2412], ["Mg", 0.9616, 0.6692, 0.7871], ["Mg", 0.9261, 0.2292, 0.163], ["Mg", 0.8709, 0.4209, 0.6257], ["N", 0.9964, 0.1128, 0.4967], ["O", 0.4441, 0.192, 0.4072], ["O", 0.4515, 0.7398, 0.8099], ["N", 0.2764, 0.9132, 0.7987], ["Mg", 0.5244, 0.7434, 0.5057], ["O", 0.9618, 0.1625, 0.8997], ["N", 0.3933, 0.9257, 0.3536], ["Mg", 0.2965, 0.0304, 0.2527], ["Al", 0.1189, 0.7508, 0.0227], ["Mg", 0.0628, 0.4952, 0.5201], ["O", 0.509, 0.9412, 0.9355], ["Mg", 0.0255, 0.0696, 0.3222], ["O", 0.7598, 0.1801, 0.4157], ["N", 0.6304, 0.9687, 0.2183], ["Mg", 0.8196, 0.1011, 0.9556], ["Mg", 0.4707, 0.7865, 0.97], ["Mg", 0.8546, 0.6688, 0.566], ["Mg", 0.7351, 0.4685, 0.8861], ["Mg", 0.5873, 0.4251, 0.3092], ["O", 0.6257, 0.9023, 0.7195], ["Mg", 0.287, 0.2631, 0.8533], ["Mg", 0.6879, 0.7339, 0.7173], ["N", 0.499, 0.1843, 0.0753], ["O", 0.4071, 0.0076, 0.6276], ["O", 0.2864, 0.7633, 0.99], ["Al", 0.5592, 0.2132, 0.9389], ["O", 0.5868, 0.7259, 0.0671], ["O", 0.348, 0.2847, 0.622], ["N", 0.8365, 0.8123, 0.1249], ["O", 0.0855, 0.756, 0.1731], ["O", 0.2107, 0.1241, 0.9254], ["N", 0.609, 0.3642, 0.9556], ["N", 0.0347, 0.2468, 0.2972], ["O", 0.4592, 0.4126, 0.2007], ["Mg", 0.6067, 0.2366, 0.4666], ["N", 0.0812, 0.9036, 0.9882], ["Mg", 0.0871, 0.1256, 0.7931], ["Mg", 0.6347, 0.4917, 0.6017], ["Mg", 0.8591, 0.9233, 0.7335], ["Mg", 0.9268, 0.7181, 0.246], ["O", 0.8553, 0.9918, 0.3471], ["O", 0.9888, 0.0507, 0.1555], ["Mg", 0.5054, 0.0139, 0.089], ["O", 0.0113, 0.9909, 0.724], ["O", 0.1275, 0.7161, 0.7794], ["O", 0.2816, 0.2004, 0.2184], ["O", 0.8083, 0.5351, 0.022], ["Al", 0.6474, 0.9962, 0.6028], ["Mg", 0.7778, 0.8706, 0.4361], ["O", 0.1884, 0.1025, 0.6475], ["Al", 0.3138, 0.632, 0.0595], ["O", 0.3581, 0.4606, 0.4414], ["N", 0.1373, 0.3053, 0.7609], ["O", 0.3307, 0.0029, 0.0992], ["O", 0.1798, 0.4241, 0.2083], ["Al", 0.0251, 0.2597, 0.448], ["O", 0.4572, 0.232, 0.8229], ["N", 0.6113, 0.1421, 0.6135], ["O", 0.6747, 0.1375, 0.8731], ["Al", 0.2701, 0.5844, 0.4655], ["Mg", 0.3291, 0.4755, 0.2715], ["Mg", 0.1304, 0.7087, 0.6157], ["O", 0.0774, 0.2718, 0.0702], ["Mg", 0.1023, 0.8798, 0.8123], ["O", 0.6463, 0.4001, 0.4622], ["O", 0.1637, 0.5979, 0.0491], ["Mg", 0.1033, 0.4806, 0.7551], ["O", 0.1531, 0.9649, 0.3076], ["Mg", 0.0305, 0.3072, 0.9056], ["Mg", 0.1605, 0.6216, 0.2292], ["Mg", 0.5274, 0.5911, 0.1495], ["Mg", 0.4523, 0.3945, 0.0334], ["Mg", 0.0889, 0.9165, 0.1668], ["Mg", 0.6708, 0.8033, 0.1804], ["O", 0.6218, 0.268, 0.2729], ["Mg", 0.6952, 0.1217, 0.2679], ["Mg", 0.6777, 0.289, 0.1134], ["O", 0.044, 0.4665, 0.9146], ["N", 0.7306, 0.3858, 0.7226], ["O", 0.8457, 0.7276, 0.3994], ["Mg", 0.0669, 0.0943, 0.0154], ["Mg", 0.0235, 0.4445, 0.3054], ["O", 0.798, 0.9776, 0.5725], ["Mg", 0.4551, 0.1628, 0.6765]]}, "run_times": ["r²SCAN and HSE06 on the channel's crystal in our DFT code (4 atoms): 11 s on 16 vCPUs (Intel Xeon).", "melt, quench and vibrations of the glass with PET-MAD, 6 runs (137 atoms): 3,003 to 3,242 s each on 4 vCPUs (AMD EPYC).", "r²SCAN relaxation of the glass in our DFT code, 6 runs (137 atoms): 147 to 644 s each on 16 vCPUs (Intel Xeon).", "levels of the glass in our DFT code, once with HSE06 and twice with dielectric-dependent PBE0, 6 runs (137 atoms): 400 to 563 s each on 16 vCPUs (Intel Xeon).", "melt and quench of the insulator on the channel with PET-MAD, 10 runs (321 atoms): 620 to 3,644 s each on 16 vCPUs (AMD EPYC, Intel Xeon).", "r²SCAN relaxation of the stack in our DFT code, 10 runs (411 atoms): 409 to 1,240 s each on 16 vCPUs (Intel Xeon)."]}